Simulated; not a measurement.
{"formula": "YOF", "space_group": "Pnma", "property": "effective masses", "method": {"name": "r²SCAN without spin–orbit coupling or phonons, as the bare bands' conductivity masses, averaged over each edge's carriers at 300 K", "program": "The DFT code and BoltzTraP2 26.3.1"}, "notes": ["A carrier's mass is the harmonic mean over directions.", "The distance to the next band is the least at one k-point, among the states within 0.1 eV of the edge.", "Coordinates of k are in the reciprocal axes of the conventional cell.", "The remaining notes are on the crystal's structure and ground state.", "The gap in r²SCAN is typically 20 to 30% too narrow, by our tests."], "caution": "Some of these results are doubtful; see the notes after them.", "values": {"electron_mass_mₑ": 3.1, "electron_masses_by_direction_mₑ": {"along a": 1.8, "along b": 2.9, "along c": 21}, "electron_density_of_states_mass_mₑ": 7.5, "effective_density_of_conduction_states_at_300_K_per_cm3": 5.2e+20, "conduction_bottom_at": "near k = (0, 0.46, 0)", "distance_to_the_next_conduction_band_eV": 0.0, "hole_mass_mₑ": 3.0, "hole_masses_by_direction_mₑ": {"along a": 1.7, "along b": 3.1, "along c": 10}, "hole_density_of_states_mass_mₑ": 4.6, "effective_density_of_valence_states_at_300_K_per_cm3": 2.5e+20, "valence_top_at": "near k = (0, 0, 0.13)", "distance_to_the_next_valence_band_eV": 0.0}, "structure": {"cell": {"a": 7.617, "b": 3.798, "c": 5.41}, "sites": [["Y", "4c", 0.128, 0.25, 0.2118], ["O", "4c", 0.3605, 0.25, 0.4831], ["F", "4c", 0.3939, 0.25, 0.9834]], "relaxed_in": "r²SCAN", "starting_structure": "a calculated one from the Open Quantum Materials Database"}, "ground_state": {"method": "r²SCAN", "program": "dft", "energy_above_hull_meV_per_atom": 13, "magnetic_order": "none"}, "notes_on_the_results": {"notes": ["The remaining notes are on the crystal's structure and ground state.", "The crystal lies 13 meV per atom above another structure of this formula, a measured one (COD 2106385) in space group R-3m."], "on_the_method": {"known_error": "We have no test on bands as narrow as its electrons', whose masses depend strongly on the functional, and whose real carriers often hop as small polarons, while in our tests the holes' masses of nine semiconductors were 13% off HSE06's."}}, "run_times": {"this_property": ["r²SCAN single point with band energies, 2 runs (12 atoms, 60 k-points): 5 s (bands at 2 k-points) and 10 s (bands at 69 k-points) on 4 vCPUs (AMD EPYC).", "r²SCAN single point with band energies, 4 runs (12 atoms, 60 k-points): from 7 s (bands at 284 k-points) to 10 s (bands at 320 k-points) on 16 vCPUs (AMD EPYC), summing to 33 s.", "BoltzTraP2, band interpolation and Boltzmann transport (12 atoms, 8 bands, 560 irreducible k-points): 7 s on 4 vCPUs (AMD EPYC).", "Together these used 10 vCPU-minutes."]}}